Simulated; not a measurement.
{"formula": "HfFe4B", "space_group": "P6/mmm", "property": "magnetic ground state among collinear orders", "method": {"name": "r²SCAN", "program": "dft", "known_error": "On metals of V to Ni other than oxides and halides in our tests, it told rightly whether a magnet has a net moment or is an antiferromagnet in 82 of 96, made strong magnets' net moments 14% too large on average, and gave moments to 13 of 22 that have no magnetic order. Its competing phases and elements may have used any of our builds. Put on one zero, their energies agreed within 0.13 meV per atom in nine of ten, but about one magnetic run in fifty ended in another state."}, "notes": ["The moments are spins alone, and a site's is that within a sphere whose radius is about 0.4 of its atom's shortest bond.", "A label such as Hf1 counts that element's sites, in the structure's order.", "The values with spin–orbit coupling rest on a further run, with no atom moved and the spins started along c. All the others leave it out.", "Moments that are too large can reverse the polarisation's sign, as they do in iron.", "r²SCAN puts the magnetic metals Cr, Fe and Co too low in energy beside many of their compounds, so one that has been made can seem unstable, most of all where that element is among its competing phases.", "In our tests r²SCAN made most magnetic metals' net moments too large, a few by over half. A weak moment can be several times too large, and even a large one may not be real."], "caution": "Some of these results are doubtful; see the notes after them.", "values": {"magnetic_order": "ferromagnetic", "kind_of_order_is_decided_in_this_method": false, "net_moment_μB_per_formula_unit": 8.0, "magnetisation_T": 1.28, "site_moments_μB": {"Hf1": -0.39, "Hf2": -0.43, "Fe1": 2.67, "Fe2": 2.13, "B": -0.14}, "spin_polarisation_at_fermi_level_percent": -17, "with_spin_orbit": {"sizes_of_spin_moments_μB": {"Hf": 0.42, "Fe": {"from": 2.1, "to": 2.64}}, "net_spin_moment_μB_per_formula_unit": 7.85}, "without_it_on_the_same_k_points": {"sizes_of_spin_moments_μB": {"Hf": 0.42, "Fe": {"from": 2.11, "to": 2.64}}, "net_spin_moment_μB_per_formula_unit": 7.85}, "list_of_orders": [{"order": "parallel spins", "energy_meV_per_magnetic_atom": 0}, {"order": "spins opposed in none of the Fe1–Fe2 pairs at 2.44 Å, none of the Fe1–Fe1 pairs at 2.82 Å and all of the Fe2–Fe2 pairs at 3.04 Å", "energy_meV_per_magnetic_atom": 3.6}, {"order": "spins opposed in 1/6 of the Fe1–Fe2 pairs at 2.44 Å, none of the Fe1–Fe1 pairs at 2.82 Å and 1/3 of the Fe2–Fe2 pairs at 3.04 Å", "energy_meV_per_magnetic_atom": 106}, {"order": "spins opposed in all of the Fe1–Fe2 pairs at 2.44 Å, none of the Fe1–Fe1 pairs at 2.82 Å and all of the Fe2–Fe2 pairs at 3.04 Å", "energy_meV_per_magnetic_atom": 245}]}, "structure": {"cell": {"a": 4.892, "c": 7.007}, "sites": [["Hf", "1a", 0, 0, 0], ["Hf", "1b", 0, 0, 0.5], ["Fe", "2c", "1/3", "2/3", 0], ["Fe", "6i", 0.5, 0, 0.2839], ["B", "2d", "1/3", "2/3", 0.5]], "relaxed_in": "r²SCAN", "starting_structure": "a calculated one from the Alexandria database"}, "ground_state": {"method": "r²SCAN", "program": "dft", "energy_above_hull_meV_per_atom": 155}, "notes_on_the_results": {"notes": ["By their coarse meshes of k-points, the list's energies can be several meV off.", "The polarisation is averaged over about 0.1 eV, and is negative since it favours the minority spin.", "The magnetic order is undecided, since the lowest states are too close to rank with confidence. One of them has opposed spins and no net moment, and the values are for another. The opposed moments on Hf are too small to count in the order's name, and over 0.5 μB they would make it ferrimagnetic.", "This is the lowest state found from 32 collinear starts. The list's distances and energies, per Fe, are from rougher runs with fewer k-points, on the structure relaxed from parallel spins. With the two compared states relaxed and with the full k-points, the best other state lies 2.4 meV per Fe higher. The list leaves out further states, from +115 up."]}}